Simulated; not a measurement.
{"formula": "CdP2O6", "space_group": "P2_12_12_1", "property": "spin–orbit splittings at the band edges", "method": {"name": "r²SCAN with spin–orbit coupling", "program": "dft", "known_error": "In our tests on 11 semiconductors with no atom heavier than tellurium, r²SCAN's split-off energies were typically 5% under the measured ones (in Carrier and Wei, arXiv:cond-mat/0403409), while its gaps are usually too narrow, and its spin splittings have had only one test against measurement (Sakano et al., arXiv:1205.3005)."}, "notes": ["The bands, and so the gap, were made self-consistent with spin–orbit coupling, with no atom moved.", "Coordinates of k are in the reciprocal axes of the conventional cell.", "The remaining notes are on the crystal's structure and ground state.", "The gap in r²SCAN is typically 20 to 30% too narrow, by our tests."], "values": {"r²SCAN_gap_without_the_coupling_eV": 4.57, "r²SCAN_gap_with_the_coupling_eV": 4.57, "valence_top_at": "near k = (0.42, 0, 0)", "conduction_bottom_at": "Γ", "valence_spin_splitting_meV": 1, "conduction_spin_splitting_meV": 0, "conduction_spin_splitting_coefficient_α_eV_Å": "under 0.05"}, "structure": {"cell": {"a": 7.387, "b": 7.466, "c": 8.51}, "sites": [["Cd", "4a", 0.0223, 0.1425, 0.2072], ["P", "4a", 0.1186, 0.5591, 0.6612], ["P", "4a", 0.1554, 0.163, 0.5955], ["O", "4a", 0.0062, 0.5586, 0.8209], ["O", "4a", 0.0409, 0.6849, 0.5436], ["O", "4a", 0.0817, 0.3627, 0.5991], ["O", "4a", 0.1637, 0.1015, 0.4309], ["O", "4a", 0.1736, 0.8533, 0.1892], ["O", "4a", 0.1856, 0.4209, 0.205]], "relaxed_in": "r²SCAN", "starting_structure": "a calculated one from the Materials Project"}, "ground_state": {"method": "r²SCAN", "program": "dft", "energy_above_hull_meV_per_atom": 19, "magnetic_order": "none"}, "notes_on_the_results": {"notes": ["Without the coupling, neither edge is a threefold level that lies clear of the other bands, so no split-off energy is given.", "Spins at the valence edge: the band's two branches lie within 1 meV of each other. The edge lies 0.071 Å⁻¹ from the zone-boundary point k = (0.5, 0, 0), where time reversal makes them meet, and 2.2 meV higher than the band there. That is more than the splitting, so the edge has been moved by something else, and no linear coefficient describes it.", "Spins at the conduction edge: the band's two branches lie within 1 meV of each other. Near Γ they have no splitting that is linear in k, or one with a coefficient under 0.05 eV Å.", "The remaining notes are on the crystal's structure and ground state.", "The crystal lies 19 meV per atom above another structure of this formula, one from the Materials Project in space group Pbca."]}, "run_times": {"this_property": ["r²SCAN+SOC single point with band energies (36 atoms, 3×3×3 k-mesh, with a search for the band edges over many further k-points): 3.0 min on 16 vCPUs (Intel Xeon)."]}}